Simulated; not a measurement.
{"material": "amorphous SiO₂/largely crystalline HfO₂ with an oxide layer of 50% Hg and 50% Mo", "family": "dipole layers between amorphous silica and largely crystalline hafnia", "design": {"dopant": "Mo", "codopant": "Hg", "share": 50}, "added_cations_1e14_per_cm2": {"Hg": 3.63, "Mo": 3.63}, "method": "Learned potentials made this structure. NEP89 quenched the two films, and PET-MAD relaxed them, and then, with every mass set to 25 u, melted the middle of the stack at 5000 K, held it at 3200 K for 4.5 ps, cooled it to 1400 K in 9 ps and then to 100 K, and relaxed it. r²SCAN at 500 eV (PAW, Γ point, dipole correction) then relaxed it for up to 12 steps, towards 0.12 eV/Å. Atoms tagged 0 stayed where the potentials put them, and those tagged 2 moved as one body. The undoped stacks' and crystalline oxides' values were calculated beforehand in the DFT code, with the same PAW files. A threshold shift is the vacuum step of a blank, which is the same stack with a layer of HfO₂, less this stack's.", "check_against_measurements": "This method missed its check: for six elements, differences between mean shifts were 0.32 V off, where 0.25 was allowed and predicting no change gives 0.44. That supports a large change's direction, and not its size. The other quantities are unchecked. No measured shift was compared for Hg. No measured shift was compared for Mo.", "limits": "There is no silicon channel, gate metal or fixed charge, and the layer was put at the interface by hand. The potentials have no explicit long-range electrostatics. PET-MAD's energies favour large dipoles more than r²SCAN's do, so it probably exaggerates differences between layers. The slab's free faces can set its gap. The melt's height is fixed by an assumed volume for each oxide, which the added thickness mostly repeats.", "note": "This is one small glass. Its step scatters from glass to glass by 0.6 to 1.2 V, depending on the layer, so only the mean of many is a prediction. A state's shares are as the DFT code divides it among the atoms, and another division would give other shares.", "zero_of_the_shifts": "The blank only adds HfO₂ to HfO₂, which should shift nothing, yet its vacuum step lies 0.26 ± 0.05 V from that of the stack with no layer, for an unknown cause. So the zero of these shifts is unsure by about that much, and those from the blank were mostly more negative than the measured ones.", "threshold_shift_of_all_cells_V": {"mean": -0.669, "standard_error": 0.073, "cells": 98, "mean_from_the_stack_with_no_layer": -0.416}, "r2SCAN": {"vacuum_step_hafnia_less_silica_eV": -0.134, "slab_gap_eV": 1.222, "highest_filled_state_shares": {"O": 0.95, "Si": 0.0, "Hf": 0.05, "Hg": 0.0, "Mo": 0.0}, "lowest_empty_state_shares": {"O": 0.43, "Si": 0.02, "Hf": 0.0, "Hg": 0.42, "Mo": 0.12}, "threshold_shift_V": -1.657, "largest_force_left_eV_per_angstrom": 0.195, "dopants": {"Hg": {"effective_coordination_number": 3.03, "oxygen_bond_angstrom": 2.159, "share_of_its_oxygens_on_Si": 0.42, "share_of_its_oxygens_on_Hf": 0.17}, "Mo": {"effective_coordination_number": 3.89, "oxygen_bond_angstrom": 1.787, "share_of_its_oxygens_on_Si": 0.19, "share_of_its_oxygens_on_Hf": 0.38}}, "Si_O_Si_bridges": 45, "oxygens_on_one_Si": 7, "O_O_bonds": 0}, "structure_from_the_learned_potentials": {"cell_angstrom": [10.5, 10.5, 30.0], "elements": "O O Si O Si O Si O O O O Si O Si O O Si O O O O O O Si O O O O Si O O O Si Si Si O O Si O O Si O Si O O Si Si O O Si O Si Si O Si Si O O O O O O O O O O O Si O O Si Si Hf O O Hf O Hf Hf O O O O O O Hf O Hf O O O O O Hf Hf O Hf Hf O O Hf Hf O O Hf Hf Hf O O Hf O Hf O O O O O O Hf Hf O O O Hf O Hf O O O O O O O O O O O O Hf O O O Hf Hf Hg O O Hg Mo O O Mo O O O O O O O Mo O Hg Hg O O Mo O O", "tags": "111000110001001010101111110011110111101001001100010100001011100110110101222222112212222211212222122111211211212111222212121211211121111121121121111111111111111111111111", "positions_angstrom": [[5.232, 4.072, 13.763], [3.263, 5.74, 10.067], [8.737, 3.563, 11.68], [10.055, 2.446, 9.059], [4.059, 4.326, 6.109], [10.076, 6.903, 7.901], [2.516, 6.976, 10.828], [7.818, 3.834, 13.086], [9.13, 8.247, 6.022], [6.52, 6.773, 7.864], [8.006, 0.011, 5.954], [4.625, 9.322, 10.749], [5.602, 4.932, 6.043], [1.937, 6.441, 5.801], [0.018, 10.259, 12.608], [5.473, 0.71, 6.692], [4.341, 2.725, 13.706], [7.048, 4.171, 8.096], [2.912, 3.002, 13.043], [9.766, 10.467, 7.807], [9.214, 0.308, 10.263], [5.398, 8.394, 9.702], [4.124, 0.288, 10.2], [4.04, 1.683, 9.36], [3.352, 3.036, 9.95], [8.52, 5.185, 11.16], [3.003, 5.303, 5.263], [2.064, 6.485, 7.426], [10.115, 0.885, 11.51], [7.12, 5.426, 14.924], [1.346, 4.148, 9.208], [1.743, 6.667, 12.23], [3.913, 1.186, 6.536], [7.139, 5.927, 10.97], [6.603, 3.515, 9.506], [5.555, 9.64, 12.06], [7.751, 2.902, 10.468], [9.46, 9.825, 6.317], [6.063, 4.889, 10.255], [7.665, 1.368, 8.149], [1.809, 9.397, 6.059], [7.588, 7.306, 10.162], [6.841, 5.403, 7.041], [6.835, 9.361, 8.068], [6.453, 6.119, 12.458], [0.581, 3.045, 10.147], [6.793, 7.977, 8.923], [0.389, 10.054, 5.533], [3.007, 0.001, 5.826], [5.864, 0.148, 13.283], [3.948, 2.685, 5.817], [2.941, 4.416, 9.138], [1.074, 7.456, 8.262], [0.328, 6.162, 5.496], [9.141, 1.09, 8.823], [9.542, 6.713, 6.374], [9.758, 1.282, 19.128], [3.537, 4.511, 7.59], [5.249, 1.601, 12.904], [5.527, 2.326, 9.175], [10.397, 3.872, 11.353], [3.166, 1.264, 7.981], [1.465, 8.93, 7.621], [4.138, 2.028, 15.207], [3.384, 8.341, 11.139], [2.218, 7.992, 5.297], [9.221, 1.989, 12.293], [6.61, 4.854, 13.481], [8.254, 5.712, 6.261], [0.989, 1.611, 10.892], [6.946, 0.243, 7.198], [4.092, 0.456, 15.576], [9.8, 8.849, 24.3], [2.797, 2.352, 22.731], [8.046, 4.756, 24.726], [8.049, 0.942, 23.211], [9.795, 2.354, 22.728], [4.548, 0.942, 23.214], [4.563, 5.131, 19.376], [8.021, 1.2, 21.037], [2.797, 7.6, 22.714], [1.048, 9.994, 24.732], [4.58, 1.199, 21.06], [8.052, 9.998, 24.732], [9.799, 5.073, 22.912], [6.299, 8.851, 24.304], [6.297, 10.327, 22.922], [1.05, 6.188, 23.194], [7.845, 0.182, 17.006], [9.798, 9.876, 15.206], [4.545, 9.998, 24.737], [4.473, 9.012, 20.647], [9.804, 7.6, 22.712], [2.799, 3.605, 24.312], [6.298, 3.609, 24.307], [8.046, 2.312, 24.683], [2.804, 2.614, 20.632], [9.797, 3.606, 24.31], [9.8, 10.327, 22.916], [8.068, 3.757, 20.865], [4.587, 0.078, 19.29], [8.119, 5.197, 19.355], [4.55, 2.31, 24.688], [6.308, 6.586, 18.974], [6.277, 7.896, 20.549], [1.049, 0.941, 23.21], [9.792, 2.642, 20.613], [1.129, 6.449, 21.06], [1.048, 7.552, 24.67], [9.771, 7.91, 20.572], [1.049, 4.75, 24.728], [1.037, 5.166, 19.388], [4.568, 6.46, 21.019], [1.399, 5.272, 17.268], [6.298, 5.074, 22.906], [8.051, 7.558, 24.665], [6.294, 2.353, 22.727], [2.8, 5.07, 22.914], [2.778, 7.82, 20.562], [8.049, 6.191, 23.192], [1.046, 3.722, 20.886], [4.55, 4.754, 24.728], [9.847, 6.51, 19.202], [2.798, 8.849, 24.302], [2.668, 9.186, 18.761], [8.03, 10.5, 19.308], [1.044, 2.307, 24.684], [6.293, 9.273, 18.922], [7.983, 9.02, 20.793], [8.505, 5.396, 17.217], [6.3, 7.603, 22.713], [4.282, 5.237, 17.217], [9.824, 4.021, 19.083], [2.759, 1.164, 19.236], [9.736, 9.304, 19.055], [1.084, 8.992, 20.768], [4.552, 7.557, 24.665], [7.984, 6.478, 21.013], [6.323, 2.64, 20.6], [2.798, 10.325, 22.918], [2.823, 4.016, 19.163], [4.582, 3.718, 20.884], [4.549, 6.189, 23.193], [0.915, 0.046, 19.416], [1.305, 4.027, 13.842], [2.655, 10.199, 15.231], [8.656, 2.975, 15.823], [0.796, 8.435, 12.509], [8.685, 4.664, 15.632], [5.166, 10.144, 14.677], [3.806, 7.844, 16.649], [2.3, 9.292, 16.886], [4.195, 0.048, 17.138], [6.26, 1.276, 19.103], [1.387, 7.861, 16.497], [10.19, 5.08, 14.748], [7.418, 0.122, 13.811], [6.336, 4.084, 19.081], [0.984, 1.217, 21.099], [2.844, 6.104, 16.62], [1.064, 10.498, 17.275], [0.402, 1.467, 14.574], [5.949, 7.714, 17.046], [2.831, 6.539, 19.04], [7.549, 8.255, 15.656], [8.1, 9.915, 15.449], [2.774, 5.718, 14.957], [1.321, 7.478, 9.823]]}, "structure_after_r2SCAN": {"cell_angstrom": [10.5, 10.5, 30.0], "elements": "O O Si O Si O Si O O O O Si O Si O O Si O O O O O O Si O O O O Si O O O Si Si Si O O Si O O Si O Si O O Si Si O O Si O Si Si O Si Si O O O O O O O O O O O Si O O Si Si Hf O O Hf O Hf Hf O O O O O O Hf O Hf O O O O O Hf Hf O Hf Hf O O Hf Hf O O Hf Hf Hf O O Hf O Hf O O O O O O Hf Hf O O O Hf O Hf O O O O O O O O O O O O Hf O O O Hf Hf Hg O O Hg Mo O O Mo O O O O O O O Mo O Hg Hg O O Mo O O", "tags": "111000110001001010101111110011110111101001001100010100001011100110110101222222112212222211212222122111211211212111222212121211211121111121121121111111111111111111111111", "positions_angstrom": [[5.027, 4.315, 13.384], [3.3, 5.735, 10.024], [8.685, 3.634, 11.662], [10.055, 2.446, 9.059], [4.059, 4.326, 6.109], [10.076, 6.903, 7.901], [2.53, 6.944, 10.788], [7.69, 3.83, 12.981], [9.13, 8.247, 6.022], [6.52, 6.773, 7.864], [8.006, 0.011, 5.954], [4.58, 9.344, 10.789], [5.602, 4.932, 6.043], [1.937, 6.441, 5.801], [0.026, 10.14, 12.541], [5.473, 0.71, 6.692], [3.937, 3.134, 13.503], [7.048, 4.171, 8.096], [2.483, 3.552, 12.959], [9.766, 10.467, 7.807], [9.162, 0.338, 10.282], [5.493, 8.425, 9.842], [4.112, 0.264, 10.128], [4.05, 1.68, 9.35], [3.362, 3.027, 9.947], [8.583, 5.222, 11.115], [3.003, 5.303, 5.263], [2.064, 6.485, 7.426], [10.131, 0.807, 11.502], [6.88, 5.417, 14.856], [1.346, 4.149, 9.279], [1.777, 6.576, 12.186], [3.913, 1.186, 6.536], [7.208, 5.983, 10.922], [6.622, 3.517, 9.511], [5.257, 9.805, 12.204], [7.781, 2.878, 10.474], [9.46, 9.825, 6.317], [6.129, 4.899, 10.274], [7.665, 1.368, 8.149], [1.809, 9.397, 6.059], [7.689, 7.315, 10.085], [6.841, 5.403, 7.041], [6.835, 9.361, 8.068], [6.562, 6.248, 12.395], [0.567, 3.022, 10.168], [6.793, 7.977, 8.923], [0.389, 10.054, 5.533], [3.007, 0.001, 5.826], [5.238, 0.479, 13.311], [3.948, 2.685, 5.817], [2.943, 4.401, 9.134], [1.074, 7.456, 8.262], [0.328, 6.162, 5.496], [9.141, 1.09, 8.823], [9.542, 6.713, 6.374], [9.062, 2.119, 19.14], [3.537, 4.511, 7.59], [4.588, 1.842, 12.707], [5.542, 2.33, 9.2], [10.336, 3.781, 11.393], [3.166, 1.264, 7.981], [1.465, 8.93, 7.621], [3.772, 2.612, 15.06], [3.351, 8.324, 11.094], [2.218, 7.992, 5.297], [9.299, 1.888, 12.474], [6.52, 4.92, 13.356], [8.254, 5.712, 6.261], [0.976, 1.574, 10.897], [6.946, 0.243, 7.198], [3.44, 1.098, 15.502], [9.106, 9.7, 24.312], [2.102, 3.203, 22.743], [7.351, 5.607, 24.739], [7.354, 1.793, 23.224], [9.1, 3.205, 22.74], [3.853, 1.793, 23.227], [3.87, 5.957, 19.392], [7.326, 2.057, 21.04], [2.102, 8.45, 22.727], [0.354, 10.845, 24.744], [3.9, 2.045, 21.055], [7.357, 10.849, 24.745], [9.104, 5.923, 22.924], [5.604, 9.702, 24.316], [5.602, 11.177, 22.935], [0.355, 7.038, 23.207], [7.248, 0.893, 17.012], [9.223, 10.485, 15.18], [3.85, 10.848, 24.75], [3.774, 9.856, 20.633], [9.109, 8.451, 22.724], [2.104, 4.456, 24.325], [5.603, 4.459, 24.32], [7.351, 3.163, 24.696], [2.112, 3.445, 20.643], [9.102, 4.457, 24.322], [9.105, 11.177, 22.928], [7.374, 4.619, 20.874], [3.922, 0.934, 19.323], [7.434, 6.028, 19.372], [3.855, 3.161, 24.7], [5.622, 7.417, 18.976], [5.589, 8.723, 20.576], [0.354, 1.792, 23.222], [9.098, 3.484, 20.64], [0.436, 7.301, 21.061], [0.353, 8.402, 24.683], [9.086, 8.743, 20.588], [0.354, 5.601, 24.74], [0.344, 5.995, 19.42], [3.871, 7.305, 21.012], [0.677, 6.065, 17.269], [5.604, 5.924, 22.919], [7.356, 8.408, 24.678], [5.599, 3.204, 22.74], [2.105, 5.921, 22.926], [2.082, 8.64, 20.608], [7.354, 7.042, 23.205], [0.362, 4.57, 20.91], [3.855, 5.605, 24.741], [9.151, 7.345, 19.21], [2.103, 9.699, 24.315], [1.952, 9.972, 18.778], [7.352, 11.331, 19.342], [0.349, 3.158, 24.697], [5.602, 10.103, 18.917], [7.285, 9.867, 20.802], [7.999, 6.094, 17.178], [5.606, 8.454, 22.726], [3.556, 6.1, 17.218], [9.145, 4.851, 19.112], [2.083, 1.97, 19.232], [9.054, 10.137, 19.069], [0.406, 9.846, 20.769], [3.857, 8.408, 24.678], [7.284, 7.327, 21.01], [5.637, 3.488, 20.615], [2.103, 11.176, 22.931], [2.13, 4.847, 19.173], [3.889, 4.562, 20.891], [3.854, 7.04, 23.206], [0.204, 0.902, 19.431], [1.04, 4.725, 13.808], [1.886, 11.123, 15.156], [8.664, 3.524, 16.137], [0.822, 8.325, 12.534], [8.482, 5.168, 15.774], [4.367, 10.575, 14.631], [3.075, 8.713, 16.589], [1.597, 10.081, 17.0], [3.473, 0.785, 17.081], [5.577, 2.112, 19.097], [0.657, 8.666, 16.603], [9.874, 5.623, 14.677], [6.722, 0.716, 13.948], [5.644, 4.919, 19.082], [0.297, 2.069, 21.093], [2.106, 6.956, 16.661], [0.393, 11.35, 17.25], [0.142, 1.539, 14.244], [5.177, 8.598, 17.132], [2.128, 7.389, 19.02], [6.937, 8.91, 15.759], [7.529, 10.534, 15.52], [2.043, 6.656, 14.97], [1.307, 7.445, 9.824]]}, "run_times": ["melt and quench of 2 cells with the learned potential PET-MAD, 64 runs (168 atoms): 3,523 to 6,731 s each on 4 vCPUs (AMD EPYC, Intel Xeon).", "r²SCAN relaxation, 121 runs (168 atoms): 166 to 1,417 s each on 16 vCPUs (AMD EPYC, Intel Xeon).", "HSE06 single point, 3 runs (168 atoms): 482 to 1,076 s each on 16 vCPUs (AMD EPYC, Intel Xeon)."]}